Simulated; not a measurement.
{"series": "About 7.5 foreign atoms per nm² between two crystals of RuAl(110)", "what_changes": "their element", "about": "These values are gathered from the members' own records, and the series may have further members that aren't given here. A pair of members is compared in the methods that have both. The methods disagree on it if two put it in opposite orders, each by more than any stated margin, and it's otherwise too close to tell if one is within that margin. Signs are counted likewise. A percentage is null where the mean size is within the margin. Agreement between methods doesn't show that they're right.", "quantities": [{"quantity": "the specific resistance at 300 K, in fΩ m²", "methods_and_checks": ["Landauer transmission at zero bias between perfect leads, by plane-wave DFT, with every method on one structure. The value is 1/G − (1/G₁ + 1/G₂)/2, where G₁ and G₂ are the ballistic conductances of the two leads alone. A join with foreign atoms is in the lowest form that was found with the conductors' faces free to rearrange, and not as a process would leave it. Leads of one conductor are aligned or twinned, so their clean join has no ordinary grain boundary and little or no resistance, whereas two conductors' has its own. Its values can differ twofold between nearly tied forms, or between repeats. This method missed its lab check. On sharp joins of 27 pairs of elemental metals, the main method differed from the resistances measured in cold, mostly sputtered multilayers by a factor of 1.8 on average, with 16 too high, and several off by over threefold. A magnet counted by a quarter of the sum of its two spins' resistances. Without the 4 pairs that mix most in those samples the mean factor was 1.6. Where two pairs' measurements differ by over 75%, it ordered them rightly 83% of the time. Through a layer of h-BN it was many orders of magnitude under the one measurement, whose transferred sheet may not have been in clean contact. We found no usable measurement for a conducting liner, a residue or a compound's join."], "members": [{"member": "B", "note": "It has 7.9 per nm². From the bottom up, the repeat's layers of atoms around the B are 5 Al + 5 Ru / 5 Al + 5 Ru / 2 B / 4 Al + 4 Ru + 1 B / 2 B / 5 Al + 5 Ru / 5 Al + 5 Ru, with 2.1, 1.4, 0.8, 0.8, 1.4 and 2.1 Å between their mean heights. Those foreign atoms have 4 bonds to each other. The plane there that the fewest bonds between the leads' atoms cross has 73% as many as in the lower crystal, counting a bond as fading from 2.66 to 2.97 Å. Other forms, in r²SCAN: 1.97 (0.07 J/m² higher) and 1.36 (0.10 J/m² higher).", "r²SCAN": 1.28, "PBEsol": 1.24, "LAK": 1.3}, {"member": "C", "note": "It has 7.9 per nm². From the bottom up, the repeat's layers of atoms around the C are 5 Al + 5 Ru / 5 Al + 5 Ru / 2 C / 4 Al + 4 Ru + 1 C / 2 C / 5 Al + 5 Ru / 5 Al + 5 Ru, with 2.1, 1.4, 0.7, 0.7, 1.5 and 2.1 Å between their mean heights. Those foreign atoms have 3 bonds to each other. The plane there that the fewest bonds between the leads' atoms cross has 82% as many as in the lower crystal, counting a bond as fading from 2.66 to 2.97 Å. Other forms, in r²SCAN: 1.59 (0.05 J/m² higher) and 1.59 (0.06 J/m² higher).", "r²SCAN": 1.71, "PBEsol": 1.63, "LAK": 1.78}, {"member": "Cl", "note": "It has 7.9 per nm². From the bottom up, the repeat's layers of atoms around the Cl are 5 Al + 5 Ru / 5 Al + 5 Ru / 5 Cl (over 0.7 Å) / 5 Al + 5 Ru / 5 Al + 5 Ru, with 2.1, 2.2, 2.4 and 2.1 Å between their mean heights. One plane there is crossed by no bond of under 2.97 Å between the leads' atoms. Other forms, in r²SCAN: 2.48 (0.08 J/m² higher, and with moments of up to 0.3 μB) and 2.47 (0.08 J/m² higher, and with moments of up to 0.3 μB).", "r²SCAN": 3.86, "PBEsol": 3.13, "LAK": 4.85}, {"member": "H", "note": "It has 7.9 per nm². From the bottom up, the repeat's layers of atoms around the H are 5 Al + 5 Ru / 5 Al + 5 Ru / 4 H / 5 Al + 5 Ru / 5 Al + 5 Ru + 1 H / 5 Al + 5 Ru, with 2.1, 1.1, 1.1, 2.1 and 2.2 Å between their mean heights. The plane there that the fewest bonds between the leads' atoms cross has 84% as many as in the lower crystal, counting a bond as fading from 2.66 to 2.97 Å. Other forms, in r²SCAN: 0.292 (0.00 J/m² higher) and 0.295 (0.00 J/m² higher).", "r²SCAN": 0.258, "PBEsol": 0.236, "LAK": 0.28}, {"member": "N", "note": "It has 7.9 per nm². From the bottom up, the repeat's layers of atoms around the N are 5 Al + 5 Ru / 5 Al + 5 Ru / 2 N / 5 Al + 5 Ru / 2 N / 5 Al + 5 Ru / 1 N / 5 Al + 5 Ru / 5 Al + 5 Ru, with 2.1, 1.1, 1.1, 1.1, 1.1, 1.1, 1.1 and 2.1 Å between their mean heights. The plane there that the fewest bonds between the leads' atoms cross has 75% as many as in the lower crystal, counting a bond as fading from 2.66 to 2.97 Å. Other forms, in r²SCAN: 1.78 (0.08 J/m² higher) and 2.17 (0.09 J/m² higher).", "r²SCAN": 1.66, "PBEsol": 1.54, "LAK": 1.78}, {"member": "O", "note": "It has 7.9 per nm². From the bottom up, the repeat's layers of atoms around the O are 5 Al + 5 Ru / 4 Al + 4 Ru / 4 O + 1 Al / 4 Ru + 3 Al / 1 O / 5 Al + 5 Ru / 5 Al + 5 Ru, with 2.1, 1.2, 1.0, 1.1, 1.1 and 2.1 Å between their mean heights. The plane there that the fewest bonds between the leads' atoms cross has 57% as many as in the lower crystal, counting a bond as fading from 2.66 to 2.97 Å. r²SCAN's resistance is with spin, and with moments of up to 0.7 μB at or near the join. Without spin the same structure has 2.02 fΩ m² (2% less). PBEsol and LDA lost those moments, which may be an artefact of r²SCAN, so the value without spin is the one to compare across methods. In PBEsol and LDA: some or all of the moments that the run started with faded. The largest moment between the leads is 0.7 μB in r²SCAN, 0.0 μB in PBEsol and 0.0 μB in LDA. Other forms, in r²SCAN: 2.11 (0.08 J/m² higher, and with no moments) and 2.26 (0.10 J/m² higher, and with no moments).", "r²SCAN": 2.06, "PBEsol": 1.88, "LDA": 1.87}, {"member": "S", "note": "It has 7.9 per nm². From the bottom up, the repeat's layers of atoms around the S are 5 Al + 5 Ru / 5 Al + 5 Ru / 4 S + 1 Al + 1 Ru / 1 S / 5 Al + 5 Ru / 5 Al + 5 Ru, with 2.1, 1.9, 0.8, 1.5 and 2.1 Å between their mean heights. The plane there that the fewest bonds between the leads' atoms cross has 10% as many as in the lower crystal, counting a bond as fading from 2.66 to 2.97 Å. Other forms, in r²SCAN: 2.05 (0.05 J/m² higher) and 2.82 (0.06 J/m² higher).", "r²SCAN": 2.94, "PBEsol": 2.75, "LAK": 3.11}, {"member": "Si", "note": "It has 7.9 per nm². From the bottom up, the repeat's layers of atoms around the Si are 5 Al + 5 Ru / 5 Al + 5 Ru / 5 Si + 2 Al + 2 Ru / 5 Al + 5 Ru / 5 Al + 5 Ru, with 2.1, 2.0, 2.0 and 2.1 Å between their mean heights. The plane there that the fewest bonds between the leads' atoms cross has 54% as many as in the lower crystal, counting a bond as fading from 2.66 to 2.97 Å. Other forms, in r²SCAN: 1.46 (0.02 J/m² higher) and 1.54 (0.13 J/m² higher).", "r²SCAN": 1.66, "PBEsol": 1.64, "LAK": 1.69}], "agreement": {"margin": 0.02, "all methods": {"on_each_member's_sign": {"agree": 8, "disagree": 0}, "on_each_pair's_order": {"agree": 25, "disagree": 1, "too_close_to_tell": 2}}, "PBEsol against r²SCAN": {"on_each_member's_sign": {"agree": 8, "disagree": 0}, "on_each_pair's_order": {"agree": 26, "disagree": 0, "too_close_to_tell": 2}, "mean_difference": -0.173, "mean_absolute_difference_as_percent_of_the_mean_size": 9.0, "mean_absolute_difference_in_changes_between_members_as_percent_of_their_mean_size": 18.0}, "LAK against r²SCAN": {"on_each_member's_sign": {"agree": 7, "disagree": 0}, "on_each_pair's_order": {"agree": 19, "disagree": 0, "too_close_to_tell": 2}, "mean_difference": 0.203, "mean_absolute_difference_as_percent_of_the_mean_size": 10.6, "mean_absolute_difference_in_changes_between_members_as_percent_of_their_mean_size": 23.3}}}, {"quantity": "the least work of separation that was found, with the foreign atoms free to take either face, in J/m²", "methods_and_checks": ["Plane-wave DFT, at 0 K, with the other methods as single points. A join with foreign atoms is in the lowest form that was found with the conductors' faces free to rearrange, and not as a process would leave it. Leads of one conductor are aligned or twinned, so their clean join has no ordinary grain boundary and little or no resistance, whereas two conductors' has its own. Its values can differ twofold between nearly tied forms, or between repeats. The work of separation is the least that was found for a cut at the join, with the foreign atoms free to take any place on either face, so a fast crack may need more. The leads' atoms only relax after each such move, though that can rebuild a face. None comes from or goes to the bulk on parting, so the faces keep any vacancies of the join. Works of adhesion missed our lab check, on 12 similar pairs, nearly all with Cu. Clean cells at 0 K differed from the measurements, most of which were made hot, by 99% of their size on average (10 too high)."], "members": [{"member": "B", "note": "It has 7.9 per nm². From the bottom up, the repeat's layers of atoms around the B are 5 Al + 5 Ru / 5 Al + 5 Ru / 2 B / 4 Al + 4 Ru + 1 B / 2 B / 5 Al + 5 Ru / 5 Al + 5 Ru, with 2.1, 1.4, 0.8, 0.8, 1.4 and 2.1 Å between their mean heights. Those foreign atoms have 4 bonds to each other. The plane there that the fewest bonds between the leads' atoms cross has 73% as many as in the lower crystal, counting a bond as fading from 2.66 to 2.97 Å.", "r²SCAN": 4.52, "PBEsol": 4.75, "RPBE": 3.85}, {"member": "C", "note": "It has 7.9 per nm². From the bottom up, the repeat's layers of atoms around the C are 5 Al + 5 Ru / 5 Al + 5 Ru / 2 C / 4 Al + 4 Ru + 1 C / 2 C / 5 Al + 5 Ru / 5 Al + 5 Ru, with 2.1, 1.4, 0.7, 0.7, 1.5 and 2.1 Å between their mean heights. Those foreign atoms have 3 bonds to each other. The plane there that the fewest bonds between the leads' atoms cross has 82% as many as in the lower crystal, counting a bond as fading from 2.66 to 2.97 Å.", "r²SCAN": 4.15, "PBEsol": 4.43, "RPBE": 3.43}, {"member": "Cl", "note": "It has 7.9 per nm². From the bottom up, the repeat's layers of atoms around the Cl are 5 Al + 5 Ru / 5 Al + 5 Ru / 5 Cl (over 0.7 Å) / 5 Al + 5 Ru / 5 Al + 5 Ru, with 2.1, 2.2, 2.4 and 2.1 Å between their mean heights. One plane there is crossed by no bond of under 2.97 Å between the leads' atoms. A small or negative work, as in RPBE, is unsure, since these methods have no long-range dispersion and only r²SCAN relaxed the gap.", "r²SCAN": 0.38, "PBEsol": 0.5, "RPBE": 0.0}, {"member": "H", "note": "It has 7.9 per nm². From the bottom up, the repeat's layers of atoms around the H are 5 Al + 5 Ru / 5 Al + 5 Ru / 4 H / 5 Al + 5 Ru / 5 Al + 5 Ru + 1 H / 5 Al + 5 Ru, with 2.1, 1.1, 1.1, 2.1 and 2.2 Å between their mean heights. The plane there that the fewest bonds between the leads' atoms cross has 84% as many as in the lower crystal, counting a bond as fading from 2.66 to 2.97 Å.", "r²SCAN": 3.48, "PBEsol": 3.69, "RPBE": 2.85}, {"member": "N", "note": "It has 7.9 per nm². From the bottom up, the repeat's layers of atoms around the N are 5 Al + 5 Ru / 5 Al + 5 Ru / 2 N / 5 Al + 5 Ru / 2 N / 5 Al + 5 Ru / 1 N / 5 Al + 5 Ru / 5 Al + 5 Ru, with 2.1, 1.1, 1.1, 1.1, 1.1, 1.1, 1.1 and 2.1 Å between their mean heights. The plane there that the fewest bonds between the leads' atoms cross has 75% as many as in the lower crystal, counting a bond as fading from 2.66 to 2.97 Å.", "r²SCAN": 3.06, "PBEsol": 3.13, "RPBE": 2.12}, {"member": "O", "note": "It has 7.9 per nm². From the bottom up, the repeat's layers of atoms around the O are 5 Al + 5 Ru / 4 Al + 4 Ru / 4 O + 1 Al / 4 Ru + 3 Al / 1 O / 5 Al + 5 Ru / 5 Al + 5 Ru, with 2.1, 1.2, 1.0, 1.1, 1.1 and 2.1 Å between their mean heights. The plane there that the fewest bonds between the leads' atoms cross has 57% as many as in the lower crystal, counting a bond as fading from 2.66 to 2.97 Å. On parting, 1 Al of the leads moved by over 1 Å (up to 1.1), and the work includes whatever that rebuilding gains.", "r²SCAN": 3.33, "PBEsol": 3.44, "RPBE": 2.62}, {"member": "S", "note": "It has 7.9 per nm². From the bottom up, the repeat's layers of atoms around the S are 5 Al + 5 Ru / 5 Al + 5 Ru / 4 S + 1 Al + 1 Ru / 1 S / 5 Al + 5 Ru / 5 Al + 5 Ru, with 2.1, 1.9, 0.8, 1.5 and 2.1 Å between their mean heights. The plane there that the fewest bonds between the leads' atoms cross has 10% as many as in the lower crystal, counting a bond as fading from 2.66 to 2.97 Å. On parting, 1 Al + 1 Ru of the leads moved by over 1 Å (up to 1.7), and the work includes whatever that rebuilding gains.", "r²SCAN": 1.78, "PBEsol": 1.94, "RPBE": 1.19}, {"member": "Si", "note": "It has 7.9 per nm². From the bottom up, the repeat's layers of atoms around the Si are 5 Al + 5 Ru / 5 Al + 5 Ru / 5 Si + 2 Al + 2 Ru / 5 Al + 5 Ru / 5 Al + 5 Ru, with 2.1, 2.0, 2.0 and 2.1 Å between their mean heights. The plane there that the fewest bonds between the leads' atoms cross has 54% as many as in the lower crystal, counting a bond as fading from 2.66 to 2.97 Å. On parting, 1 Al + 1 Ru of the leads moved by over 1 Å (up to 2.8), and the work includes whatever that rebuilding gains.", "r²SCAN": 4.16, "PBEsol": 4.33, "RPBE": 3.49}], "agreement": {"margin": 0.05, "all methods": {"on_each_member's_sign": {"agree": 7, "disagree": 0, "too_close_to_tell": 1}, "on_each_pair's_order": {"agree": 27, "disagree": 1}}, "PBEsol against r²SCAN": {"on_each_member's_sign": {"agree": 8, "disagree": 0}, "on_each_pair's_order": {"agree": 27, "disagree": 0, "too_close_to_tell": 1}, "mean_difference": 0.169, "mean_absolute_difference_as_percent_of_the_mean_size": 5.4, "mean_absolute_difference_in_changes_between_members_as_percent_of_their_mean_size": 5.3}, "RPBE against r²SCAN": {"on_each_member's_sign": {"agree": 7, "disagree": 0, "too_close_to_tell": 1}, "on_each_pair's_order": {"agree": 27, "disagree": 0, "too_close_to_tell": 1}, "mean_difference": -0.664, "mean_absolute_difference_as_percent_of_the_mean_size": 21.4, "mean_absolute_difference_in_changes_between_members_as_percent_of_their_mean_size": 10.9}}}]}